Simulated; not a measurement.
{"molecule": "SiF3(dmae)", "what": "How (2-dimethylaminoethoxy)trifluorosilane ionises, takes up an electron and breaks into ions, in the gas", "formula": "C4H10F3NOSi", "ligands": {"dmae": "2-dimethylaminoethoxo"}, "about": "Each species is calculated as one molecule in vacuum, in its lowest form found. Molecules are chosen to fill series, and some have never been made.", "series": ["The ions of Si(dmae)X3, in the gas", "The ions of SiF3X, in the gas", "Ions by the loss of X from Si(dmae)X3, in the gas", "Ions by the loss of F from SiF3X, in the gas", "Ions by the loss of dmae from Si(dmae)X3, in the gas", "Ions by the loss of X from SiF3X, in the gas"], "method": {"program": "PySCF 2.15.1, with density fitting. Our own code converges most of its orbitals, by direct minimisation, moves the atoms, and does some of its sums in a faster order.", "structures": "Relaxed in ωB97X-D3(BJ) and def2-TZVP (def2-SVP on C and H past 12 atoms), with core potentials beyond Kr, and with diffuse s and p functions for an anion. Differences of its forces gave the harmonic vibrations. Hirshfeld's charges and spins rest on spherical, spin-restricted Hartree–Fock atoms in their ground configurations, with fractional fillings.", "search": "A neutral's shapes, conformers and spins were searched with the learned potential OrbMol-v2, and then with DFT. Each ion was relaxed in its likely spins, first in def2-SVP, from the neutral's structure, from forms that the potential proposed and, with up to 8 atoms, from stretched and bent ones. It's the lowest form that any start reached, even if its bonds changed. Other isomers weren't searched for, and may lie lower. dmae⁺ was also given a start with a hydrogen moved on to its N. For dmae⁺, a low form with other bonds that the search had passed over was then tried in ωB97M-V. Whatever its spin, such a further form is given only if, with the shared terms, it's over 0.05 eV below the first in ωB97M-V, and below it in another functional too.", "energies": "Differences of single points on those structures, with all electrons and scalar relativity (X2C), in x2c-TZVPPall with diffuse s, p and d functions (on H, x2c-TZVPall with a diffuse s). Each electronic state is the lowest found in ωB97X-D3(BJ), and the other methods start from it. Open shells are unrestricted, and so is a singlet where that was found to lower it. The main method is ωB97M-V, whose VV10 term is added after convergence, and B2GP-PLYP is a double hybrid. Each species has the spin that is lowest in ωB97M-V, unless all three other functionals put another lower. PBE0, and r²SCAN more so, tend to spread a hole or an extra electron too widely, which makes such ions too stable. An anion counts only if it holds its electron, in ωB97M-V and at its own structure, since the energy of one that doesn't depends on the basis.", "shared_terms": "Every method's value includes the same spin–orbit shift, from two-component X2C with Boettger's screening, in a split-valence basis, with 30% exact and 70% non-collinear Slater exchange, whose spin part is scaled where a transition metal's spin would otherwise change. In tests that scaling itself lowered a state by up to 0.14 eV (2% of an ionisation energy), and which states had it isn't recorded. The shift can also miss much of a degenerate level's lowering, which matters most in small radicals of heavy metals. Adiabatic values and thresholds are for 0 K, with the same unscaled zero-point energies. Vertical ones have none. An affinity is positive where the anion lies below the neutral.", "neutrals_whose_search_was_refined_in_PBE0-D3(BJ)_in_dft": ["SiF3(dmae)", "SiF3", "dmae"]}, "checks_against_measurements": ["On 58 measured vertical ionisation energies of main-group molecules (all closed-shell, and mostly halides, hydrides and organics), ωB97M-V is off by a mean of 0.14 eV (1.3%), which passes the limit of 3% that was set beforehand, as do its trends. It had no case like this one, so this counts as unchecked.", "On 34 measured adiabatic ionisation energies of main-group molecules (mostly small hydrides, halides and alkyls, and none of Ga, In, Sn or Zn), ωB97M-V is off by a mean of 0.16 eV (1.6%), which passes the limit of 3% that was set beforehand, as do its trends. It had no case like this one, so this counts as unchecked.", "On 16 measured thresholds of dissociative ionisation (of halomethanes, three hydrides and three carbonyls), ωB97M-V is off by a mean of 0.25 eV (2.1%), which passes the limit of 3% that was set beforehand, as do its trends. It had no case like this one, so this counts as unchecked.", "Vertical affinities and the other thresholds have no check of their own."], "check_of_the_search": "120 of these molecules, of up to 25 atoms, were drawn at random and calculated again from other starts, with twice the search. Of 63 main-group ones, 59 kept their ionisation energies and adiabatic affinity within 0.05 eV (about 0.5% of an ionisation energy), and in 1 a value changed by over 0.2 eV or only one search found the ion. Of 57 with a transition metal, 54 kept their ionisation energies and adiabatic affinity within 0.05 eV (about 0.5% of an ionisation energy), and in none a value changed by over 0.2 eV or only one search found the ion.", "check_in_a_second_code": "Psi4 1.11 repeated ωB97M-V's single points for 56 small molecules drawn at random, from its own first guess and with no search for the electronic state. Of 99 adiabatic ionisation energies and affinities, 88 agree within 0.02 eV (about 0.2% of an ionisation energy, or 1% of an affinity), and 9 differ by over 0.1 eV. In 8 of those Psi4's total energies are the higher, as they would be if it stopped in a higher state. The median difference is 0.3 meV. ", "ionisation": {"vertical_ionisation_energy": {"eV": {"ωB97M-V": 10.52, "PBE0-D3(BJ)": 10.25, "r²SCAN-D4": 9.95, "B2GP-PLYP-D3(BJ)": 10.57}, "agreement": "They agree on its sign, and span 0.62 eV (6% of ωB97M-V's).", "of_which_eV": {"spin–orbit": 0.0}}, "adiabatic_ionisation_energy": {"the_ion_is": "rearranged", "eV": {"ωB97M-V": 8.07, "PBE0-D3(BJ)": 7.87, "r²SCAN-D4": 7.77, "B2GP-PLYP-D3(BJ)": 8.0}, "agreement": "They agree on its sign, and span 0.30 eV (4% of ωB97M-V's).", "of_which_eV": {"zero-point": -0.09, "spin–orbit": 0.0}}, "the_ion's_relaxation_from_the_neutral's_structure_in_ωB97M-V_eV": -2.36, "the_orbital_that_is_emptied_in_ωB97M-V": {"percent_on": {"N 2p": 50, "H 1s": 16, "O 2p": 13, "C 2p": 8, "F 2p": 6}, "rms_radius_Å": 1.8, "without_that_electron_it_is_a": "doublet"}, "notes": ["SiF3(dmae)⁺ has 1 stretched or broken Si–N bond (3.70 Å).", "A spectrum is unlikely to show the adiabatic value, since that form is so unlike the neutral, and a barrier may lie between them."]}, "attachment": {"notes": ["At the neutral's structure, SiF3(dmae)⁻ isn't bound in these calculations, so no vertical affinity is given.", "No form of SiF3(dmae)⁻ was found that holds its electron and lies less than 1 eV above SiF3(dmae), in ωB97X-D3(BJ) and without zero-point energy.", "With its dipole of 6.7 D in ωB97M-V, the neutral probably does hold an electron at its own structure, in a diffuse orbital, by up to a few tenths of an eV."]}, "breaking": {"a_threshold_is": "The least energy that an electron has to bring, for two parts at rest in their lowest forms. An ion can appear later than that, since no barrier or rate of breaking is calculated, and attachment happens only at the molecule's resonances, which aren't calculated either. A negative threshold means that the step gives out energy. To break a bond into neutrals or an ion pair, an electron usually has to excite the molecule first, which can take several eV more than the energy given. Only the breaks that are listed were calculated, and another, such as one within a ligand or the loss of H2 or HX, may need less.", "breaks": [{"parts": [{"species": "SiF2(dmae)", "name": "(2-dimethylaminoethoxo)difluorosilicon", "spins": {"SiF2(dmae)": "doublet", "SiF2(dmae)⁺": "singlet", "SiF2(dmae)⁻": "singlet"}, "in_ωB97M-V_eV": {"adiabatic ionisation energy": 4.69, "adiabatic electron affinity, to SiF2(dmae)⁻ (rearranged)": 1.81}, "notes": ["SiF2(dmae)⁻ has 1 stretched or broken Si–N bond (4.84 Å)."]}, {"species": "F", "name": "fluorine atom", "spins": {"F": "doublet", "F⁺": "triplet", "F⁻": "singlet"}, "in_ωB97M-V_eV": {"adiabatic ionisation energy": 17.43, "adiabatic electron affinity": 3.34}}], "thresholds": [{"bond dissociation energy at 0 K": "SiF3(dmae) → SiF2(dmae) + F", "eV": {"ωB97M-V": 6.89, "PBE0-D3(BJ)": 6.56, "r²SCAN-D4": 6.66, "B2GP-PLYP-D3(BJ)": 6.8}, "agreement": "They agree on its sign, and span 0.33 eV (5% of ωB97M-V's).", "of_which_eV": {"zero-point": -0.13, "spin–orbit": 0.0}}, {"dissociative ionisation": "e⁻ + SiF3(dmae) → SiF2(dmae)⁺ + F + 2 e⁻", "eV": {"ωB97M-V": 11.58, "PBE0-D3(BJ)": 11.45, "r²SCAN-D4": 11.62, "B2GP-PLYP-D3(BJ)": 11.51}, "agreement": "They agree on its sign, and span 0.17 eV (1% of ωB97M-V's).", "of_which_eV": {"zero-point": -0.06, "spin–orbit": 0.0}, "dissociation_energy_of_SiF3(dmae)⁺_into_these_in_ωB97M-V_eV": 3.52}, {"dissociative ionisation": "e⁻ + SiF3(dmae) → SiF2(dmae) + F⁺ + 2 e⁻", "eV": {"ωB97M-V": 24.32, "PBE0-D3(BJ)": 23.99, "r²SCAN-D4": 24.19, "B2GP-PLYP-D3(BJ)": 24.17}, "agreement": "They agree on its sign, and span 0.33 eV (1% of ωB97M-V's).", "of_which_eV": {"zero-point": -0.13, "spin–orbit": 0.0}, "dissociation_energy_of_SiF3(dmae)⁺_into_these_in_ωB97M-V_eV": 16.26}, {"dissociative attachment": "e⁻ + SiF3(dmae) → SiF2(dmae)⁻ (rearranged) + F", "eV": {"ωB97M-V": 5.08, "PBE0-D3(BJ)": 5.03, "r²SCAN-D4": 5.24, "B2GP-PLYP-D3(BJ)": 5.19}, "agreement": "They agree on its sign, and span 0.21 eV (4% of ωB97M-V's).", "of_which_eV": {"zero-point": -0.23, "spin–orbit": 0.0}}, {"dissociative attachment": "e⁻ + SiF3(dmae) → SiF2(dmae) + F⁻", "eV": {"ωB97M-V": 3.56, "PBE0-D3(BJ)": 3.34, "r²SCAN-D4": 3.37, "B2GP-PLYP-D3(BJ)": 3.44}, "agreement": "They agree on its sign, and span 0.22 eV (6% of ωB97M-V's).", "of_which_eV": {"zero-point": -0.13, "spin–orbit": 0.0}}, {"ion pair": "e⁻ + SiF3(dmae) → SiF2(dmae)⁺ + F⁻ + e⁻", "eV": {"ωB97M-V": 8.25, "PBE0-D3(BJ)": 8.23, "r²SCAN-D4": 8.34, "B2GP-PLYP-D3(BJ)": 8.16}, "agreement": "They agree on its sign, and span 0.18 eV (2% of ωB97M-V's).", "of_which_eV": {"zero-point": -0.06, "spin–orbit": 0.0}}]}, {"parts": [{"species": "SiF3", "name": "silicon trifluoride", "spins": {"SiF3": "doublet", "SiF3⁺": "singlet", "SiF3⁻": "singlet"}, "in_ωB97M-V_eV": {"adiabatic ionisation energy": 9.0, "adiabatic electron affinity": 2.54}}, {"species": "dmae", "name": "2-dimethylaminoethoxyl radical", "spins": {"dmae": "doublet", "dmae⁺": "singlet", "dmae⁻": "singlet"}, "in_ωB97M-V_eV": {"adiabatic ionisation energy, to dmae⁺ (rearranged)": 4.69, "adiabatic electron affinity": 1.74}, "notes": ["dmae⁺ has 1 stretched or broken C–H bond (2.31 Å) and 1 new N–H contact at a bonding distance (1.03 Å).", "In the search's def2-SVP, the lowest form with the neutral's bonds is a triplet 3.1 eV higher, which may not be a minimum."]}], "thresholds": [{"bond dissociation energy at 0 K": "SiF3(dmae) → SiF3 + dmae", "eV": {"ωB97M-V": 5.65, "PBE0-D3(BJ)": 5.23, "r²SCAN-D4": 5.08, "B2GP-PLYP-D3(BJ)": 5.63}, "agreement": "They agree on its sign, and span 0.57 eV (10% of ωB97M-V's).", "of_which_eV": {"zero-point": -0.23, "spin–orbit": 0.0}}, {"dissociative ionisation": "e⁻ + SiF3(dmae) → SiF3⁺ + dmae + 2 e⁻", "eV": {"ωB97M-V": 14.65, "PBE0-D3(BJ)": 14.46, "r²SCAN-D4": 14.33, "B2GP-PLYP-D3(BJ)": 14.73}, "agreement": "They agree on its sign, and span 0.40 eV (3% of ωB97M-V's).", "of_which_eV": {"zero-point": -0.2, "spin–orbit": 0.0}, "dissociation_energy_of_SiF3(dmae)⁺_into_these_in_ωB97M-V_eV": 6.58}, {"dissociative ionisation": "e⁻ + SiF3(dmae) → SiF3 + dmae⁺ (rearranged) + 2 e⁻", "eV": {"ωB97M-V": 10.33, "PBE0-D3(BJ)": 10.12, "r²SCAN-D4": 10.15, "B2GP-PLYP-D3(BJ)": 10.18}, "agreement": "They agree on its sign, and span 0.21 eV (2% of ωB97M-V's).", "of_which_eV": {"zero-point": -0.1, "spin–orbit": 0.0}, "dissociation_energy_of_SiF3(dmae)⁺_into_these_in_ωB97M-V_eV": 2.27}, {"dissociative attachment": "e⁻ + SiF3(dmae) → SiF3⁻ + dmae", "eV": {"ωB97M-V": 3.1, "PBE0-D3(BJ)": 2.94, "r²SCAN-D4": 2.92, "B2GP-PLYP-D3(BJ)": 3.32}, "agreement": "They agree on its sign, and span 0.40 eV (13% of ωB97M-V's).", "of_which_eV": {"zero-point": -0.27, "spin–orbit": 0.0}}, {"dissociative attachment": "e⁻ + SiF3(dmae) → SiF3 + dmae⁻", "eV": {"ωB97M-V": 3.91, "PBE0-D3(BJ)": 3.66, "r²SCAN-D4": 3.58, "B2GP-PLYP-D3(BJ)": 3.81}, "agreement": "They agree on its sign, and span 0.33 eV (8% of ωB97M-V's).", "of_which_eV": {"zero-point": -0.28, "spin–orbit": 0.0}}, {"ion pair": "e⁻ + SiF3(dmae) → SiF3⁻ + dmae⁺ (rearranged) + e⁻", "eV": {"ωB97M-V": 7.79, "PBE0-D3(BJ)": 7.83, "r²SCAN-D4": 7.99, "B2GP-PLYP-D3(BJ)": 7.87}, "agreement": "They agree on its sign, and span 0.20 eV (3% of ωB97M-V's).", "of_which_eV": {"zero-point": -0.14, "spin–orbit": 0.0}}]}], "notes": ["In ωB97M-V the lowest dissociative ionisation here is e⁻ + SiF3(dmae) → SiF3 + dmae⁺ (rearranged) + 2 e⁻, at 10.33 eV. It's the lowest in the other methods too.", "Of the thresholds given, the lowest whose ion keeps its own bonds is e⁻ + SiF3(dmae) → SiF2(dmae)⁺ + F + 2 e⁻, at 11.58 eV.", "In ωB97M-V the lowest dissociative attachment here is e⁻ + SiF3(dmae) → SiF3⁻ + dmae, at 3.10 eV. It's the lowest in the other methods too."]}, "structures": [{"species": "SiF3(dmae)", "spin": "singlet", "in_ωB97X-D3(BJ)": {"parts": [{"part": "Si", "count": 1, "Hirshfeld_charge_e": 0.53}, {"part": "F", "count": 1, "distances_Å": {"Si–F": 1.609}, "Hirshfeld_charge_e": -0.24}, {"part": "F", "count": 2, "distances_Å": {"Si–F": 1.606}, "Hirshfeld_charge_e": -0.2}, {"part": "dmae", "count": 1, "distances_Å": {"Si–O": 1.644, "Si–N": 2.193}, "Hirshfeld_charge_e": 0.11}], "angles_degrees": {"F–Si–F": [97, 99, 114], "F–Si–N": [83, 84, 177], "F–Si–O": [96, 118, 124], "N–Si–O": [82]}, "zero_point_energy_eV": 4.305, "atoms_Å": "Si 0.000 0.000 0.000; F 0.819 0.668 -1.213; F 0.560 0.968 1.153; F 0.686 -1.450 -0.016; O -1.486 0.146 -0.688; C -2.641 -0.516 -0.228; C -2.243 -1.489 0.877; N -1.189 -0.820 1.651; C -1.748 0.276 2.465; C -0.462 -1.755 2.521; H -3.370 0.230 0.134; H -3.110 -1.056 -1.067; H -1.803 -2.396 0.437; H -3.100 -1.783 1.508; H -2.538 -0.105 3.136; H -0.946 0.725 3.061; H -2.166 1.058 1.817; H -0.092 -2.600 1.929; H 0.397 -1.235 2.966; H -1.118 -2.129 3.328"}}, {"species": "SiF3(dmae)⁺", "spin": "doublet", "⟨S²⟩_in_ωB97M-V": 0.75, "starts_relaxed": {"by the learned potential": 24, "by DFT": 3}, "in_ωB97X-D3(BJ)": {"parts": [{"part": "Si", "count": 1, "Hirshfeld_charge_e": 0.66, "Hirshfeld_spin": 0.0}, {"part": "F", "count": 2, "distances_Å": {"Si–F": 1.564}, "Hirshfeld_charge_e": -0.16, "Hirshfeld_spin": 0.0}, {"part": "F", "count": 1, "distances_Å": {"Si–F": 1.588}, "Hirshfeld_charge_e": -0.18, "Hirshfeld_spin": 0.0}, {"part": "dmae", "count": 1, "distances_Å": {"Si–O": 1.621, "Si–N": 3.697}, "Hirshfeld_charge_e": 0.83, "Hirshfeld_spin": 1.0}], "angles_degrees": {"F–Si–F": [108, 109, 112], "F–Si–N": [59, 117, 131], "F–Si–O": [107, 108, 112], "N–Si–O": [49]}, "zero_point_energy_eV": 4.213, "atoms_Å": "Si 0.000 0.000 0.000; F -0.349 1.195 -0.948; F 0.618 0.602 1.333; F 1.022 -0.983 -0.650; O -1.312 -0.852 0.423; C -2.390 -0.332 1.172; C -2.518 -1.108 2.498; N -1.340 -0.922 3.320; C -0.310 -1.934 3.323; C -1.156 0.286 4.089; H -2.278 0.748 1.370; H -3.328 -0.480 0.615; H -2.631 -2.179 2.284; H -3.396 -0.737 3.051; H 0.626 -1.527 3.725; H -0.655 -2.774 3.955; H -0.176 -2.315 2.299; H -2.066 0.898 4.072; H -0.893 0.013 5.125; H -0.306 0.847 3.660"}}], "run_times": ["ωB97X-D3(BJ) relaxations of a neutral species, with its vibrations, and its single points in four functionals and with spin–orbit coupling, and its ions at that structure, its Hartree–Fock orbitals and its dipole in small fields, in PySCF, 3 runs (16 to 20 atoms): 694 to 1,317 s each on 8 vCPUs (AMD EPYC).", "search over the ions' shapes, conformers and spins, with the learned potential OrbMol-v2, 4 runs (4 to 20 atoms): 16 to 144 s each on 4 vCPUs (AMD EPYC).", "ωB97X-D3(BJ) relaxations of a cation, with its vibrations, and its single points in four functionals and with spin–orbit coupling, in PySCF, 3 runs (16 to 20 atoms): 469 to 1,631 s each on 8 vCPUs (AMD EPYC, Intel Xeon).", "ωB97X-D3(BJ) relaxations of an anion, in PySCF (20 atoms): 266 s on 8 vCPUs (AMD EPYC).", "search over shapes, conformers and spins, with the learned potential OrbMol-v2 (19 atoms): 108 s on 4 vCPUs (AMD EPYC).", "ωB97X-D3(BJ) relaxations of an anion, with its vibrations, and its single points in four functionals and with spin–orbit coupling, in PySCF, 2 runs (16 to 19 atoms): 386 to 1,504 s each on 8 vCPUs (AMD EPYC, Intel Xeon).", "ωB97X-D3(BJ) relaxations of a neutral species, with its vibrations, and its single points in four functionals and with spin–orbit coupling, and its ions at that structure, its Hartree–Fock orbitals and its dipole in small fields, in PySCF, 2 runs (1 to 4 atoms): 14 to 106 s each on 4 vCPUs (AMD EPYC, Intel Xeon).", "ωB97X-D3(BJ) relaxations of a cation, with its vibrations, and its single points in four functionals and with spin–orbit coupling, in PySCF, 2 runs (1 to 4 atoms): 10 to 104 s each on 4 vCPUs (AMD EPYC).", "ωB97X-D3(BJ) relaxations of an anion, with its vibrations, and its single points in four functionals and with spin–orbit coupling, in PySCF, 2 runs (1 to 4 atoms): 13 to 92 s each on 4 vCPUs (AMD EPYC, Intel Xeon).", "ωB97X-D3(BJ) relaxations of a cation, with a single point in ωB97M-V, in PySCF (16 atoms): 28 s on 4 vCPUs (AMD EPYC)."]}